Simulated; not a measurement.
{"formula": "V12Co3Ni", "space_group": "Pmmm", "property": "electric field gradients and quadrupole couplings", "method": {"name": "r²SCAN", "program": "our DFT code", "known_error": "In our tests on 74 crystals, 83 quadrupole couplings of various elements lay typically 10% from the measured ones, and within 25% four times in five, though small ones can be far off."}, "notes": ["The gradients are for atoms at rest. Vzz is the tensor's principal value of largest size. A coupling is the size of eQVzz/h, for the isotope's tabulated quadrupole moment Q (Stone, IAEA, INDC(NDS)-0833, 2021). A site's number counts its element's sites in the structure's order.", "The gradient at Ni is less sure than the known error says. In our repeats of gradients over 0.3 × 10²¹ V/m² that passed our other checks, our DFT code's and VASP's sizes differed by over a quarter at 17 of 48 sites of Ni and 12 of 44 of Ir, against 4% of all others.", "The remaining notes are on the crystal's structure and ground state.", "r²SCAN puts the magnetic metals Cr, Fe and Co too low in energy beside many of their compounds, so one that has been made can seem unstable, most of all where that element is among its competing phases."], "caution": "Some of these results are doubtful; see the notes after them.", "structure": {"cell": {"a": 4.62, "b": 4.621, "c": 9.238}, "sites": [["V", "2m", 0, 0.2502, 0], ["V", "2n", 0, 0.2487, 0.5], ["V", "2s", 0.5, 0, 0.1248], ["V", "2s", 0.5, 0, 0.3744], ["V", "4x", 0.2496, 0.5, 0.2484], ["Co", "1f", 0.5, 0.5, 0], ["Co", "2q", 0, 0, 0.2505], ["Ni", "1h", 0.5, 0.5, 0.5]], "relaxed_in": "r²SCAN", "starting_structure": "a guess, made by putting other elements into another crystal's structure, and relaxing or resizing it with learned potentials"}, "values": {"sites": {"V1": {"Vzz_1e21_V_per_m2": 3.31, "asymmetry": 0.02, "Vzz_axis": "along b (towards a neighbouring V)", "isotope": "51V", "quadrupole_coupling_size_MHz": 4.16, "highest_NQR_line_MHz": 0.892}, "V2": {"Vzz_1e21_V_per_m2": 3.69, "asymmetry": 0.29, "Vzz_axis": "along b (towards a neighbouring V)", "isotope": "51V", "quadrupole_coupling_size_MHz": 4.63, "highest_NQR_line_MHz": 0.984}, "V3": {"Vzz_1e21_V_per_m2": 3.68, "asymmetry": 0.02, "Vzz_axis": "along c (towards a neighbouring V)", "isotope": "51V", "quadrupole_coupling_size_MHz": 4.63, "highest_NQR_line_MHz": 0.993}, "V4": {"Vzz_1e21_V_per_m2": 3.54, "asymmetry": 0.33, "Vzz_axis": "along c (towards a neighbouring V)", "isotope": "51V", "quadrupole_coupling_size_MHz": 4.45, "highest_NQR_line_MHz": 0.943}, "V5": {"Vzz_1e21_V_per_m2": 3.52, "asymmetry": 0.14, "Vzz_axis": "along a (towards a neighbouring V)", "isotope": "51V", "quadrupole_coupling_size_MHz": 4.43, "highest_NQR_line_MHz": 0.948}, "Co1": {"Vzz_1e21_V_per_m2": 0.11, "asymmetry": 0.01, "isotope": "59Co", "quadrupole_coupling_size_MHz": 1.12, "highest_NQR_line_MHz": 0.239}, "Co2": {"Vzz_1e21_V_per_m2": 0.07, "asymmetry": 0.89, "isotope": "59Co", "quadrupole_coupling_size_MHz": 0.732, "highest_NQR_line_MHz": 0.144}, "Ni": {"Vzz_1e21_V_per_m2": 0.19, "asymmetry": 0.03, "isotope": "61Ni", "quadrupole_coupling_size_MHz": 0.732, "highest_NQR_line_MHz": 0.366}}}, "ground_state": {"method": "r²SCAN", "program": "our DFT code", "energy_above_hull_meV_per_atom": 2, "magnetic_order": "none"}, "notes_on_the_results": {"notes": ["By Löwdin's projections, V2's d orbitals hold 4.04 electrons, and dxy + dx²−y² − (dxz + dyz)/2 − dz² is −0.37, with z along the axis of Vzz; V3's d orbitals hold 4.03 electrons, and dxy + dx²−y² − (dxz + dyz)/2 − dz² is −0.38, with z along the axis of Vzz; V4's d orbitals hold 4.04 electrons, and dxy + dx²−y² − (dxz + dyz)/2 − dz² is −0.37, with z along the axis of Vzz. These counts move charge from anions to cations, so they compare only between sites with like neighbours, and to about 0.03 electron. A positive imbalance makes Vzz more positive, but uneven p orbitals, which aren't counted, often outweigh it.", "At Co1, Co2 and Ni, a coarser mesh of k-points may change the gradient by up to a quarter, or by 0.04 × 10²¹ V/m² where it is small.", "Where the asymmetry is near 1, Vzz's sign and axis say little."]}, "run_times": {"this_property": ["Our DFT code, r²SCAN single point with electric field gradients, 2 runs (16 atoms): 25 s (900 k-points) and 26 s (448 k-points) on 16 vCPUs.", "Our DFT code, r²SCAN single point (16 atoms, 448 k-points): 32 s on 16 vCPUs (Intel Xeon).", "Together these used 22 vCPU-minutes."]}}